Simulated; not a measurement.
{"formula": "Ti6RhSn2", "space_group": "P-62m", "property": "orbital make-up of the electronic states", "method": {"name": "r²SCAN, with Löwdin's projections of the states", "program": "our DFT code", "known_error": "In our tests on 61 crystals, our DFT code and VASP agreed within 0.05 eV on a centre and 1 point on a share nine times in ten, but another choice of orbitals often changes a share by 10 to 60% of itself, and typically moves a centre by 0.1 eV, or by 0.3 for an early metal's d and 0.7 for a metal's p."}, "notes": ["Our DFT code projects the states on free atoms' orbitals, made orthogonal by Löwdin's method, and our own script averages over energy, so counts and shares are approximate.", "A shell's centre is the mean energy of the middle 80% of its filled states, over all its element's atoms, and its marks are the means around their 10% and 90% points. Its count includes its share of the bonds, so a formally empty shell has one too.", "Energies are from the Fermi level, and states are counted down to −12 eV, or −17 for Ti 3d, Sn 5s and Sn 5p. A shell may have gaps between its marks, so its centre is a mean and needn't be a level. Weight in a distant band can pull a mark far out, and the centre too.", "Densities of states are of both spins, and are converged to about 5%, except beside narrow peaks and in dips. Those at the Fermi level are averaged over about 0.1 eV, so beside a steep edge they take in its tail.", "The rest of the states lies in shells that aren't named, such as most elements' outer s, or in no orbital, as between the atoms. Most metals' empty p shells aren't projected on, so their neighbours' counts and shares take in part of that weight.", "These states are calculated without spin–orbit coupling, which would split Sn 5p."], "values": {"filled_shells": {"Ti 3d": {"electrons_per_atom": 2.9, "centre_eV": -1.38, "lower_mark_eV": -3.9, "upper_mark_eV": -0.2}, "Rh 4d": {"electrons_per_atom": 8.2, "centre_eV": -3.57, "lower_mark_eV": -4.3, "upper_mark_eV": -2.4}, "Sn 5s": {"electrons_per_atom": 1.4, "centre_eV": -8.06, "lower_mark_eV": -9.6, "upper_mark_eV": -4.3}, "Sn 5p": {"electrons_per_atom": 3.2, "centre_eV": -3.08, "lower_mark_eV": -5.5, "upper_mark_eV": -1.3}}, "states_at_the_fermi_level_per_eV_per_atom": 0.84, "mean_states_per_eV_per_atom_in_ranges_from_the_fermi_level": {"−1.5 to 0 eV": 1.04, "−0.3 to 0 eV": 1.08, "0 to 0.3 eV": 0.87, "0 to 1.5 eV": 1.12}, "shares_at_the_fermi_level_percent": {"Ti 3d": 87, "Sn 5p": 3, "Rh 4d": 3, "the rest": 6}, "states_at_the_fermi_level_per_eV_per_atom_of_its_element": {"Ti 3d": 1.09, "Rh 4d": 0.24, "Sn 5s": 0.008, "Sn 5p": 0.12}}, "structure": {"cell": {"a": 7.608, "c": 3.212}, "sites": [["Ti", "3f", 0.3882, 0, 0], ["Ti", "3g", 0.7458, 0, 0.5], ["Rh", "1a", 0, 0, 0], ["Sn", "2d", "1/3", "2/3", 0.5]], "relaxed_in": "r²SCAN", "starting_structure": "a calculated one from the Alexandria database"}, "ground_state": {"method": "r²SCAN", "program": "our DFT code", "energy_above_hull_meV_per_atom": 65, "magnetic_order": "none"}, "notes_on_the_results": {"notes": ["Within 1.5 eV of the Fermi level the density of states, per eV and atom and averaged over about 0.1 eV, is highest (1.60) at +1.40 eV. Within 1.5 eV of the Fermi level it is lowest (0.48) at the lower end of that range."]}, "run_times": {"this_property": ["Our DFT code, r²SCAN single point with density of states (9 atoms, 396 k-points, 2,000-point k-mesh for the density of states): 43 s on 16 vCPUs (Intel Xeon)."]}}